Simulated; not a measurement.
{"material": "Ni2Si", "space_group": "P6_3/mmc (194)", "method": "Plane-wave PAW DFT in our DFT code, on a perfect, fully ordered crystal, which may really be disordered, or stable only at another pressure or temperature. The main method, r²SCAN, relaxed it at 0 K within its space group, and searched its primitive cell for a lower electronic or magnetic state. Its Fermi surface is in r²SCAN, PBEsol, LAK (the meta-GGA of Lebeda, Aschebrock and Kümmel) and HSE06, all from that structure and any moments, with no further search. Spin–orbit coupling is left out unless it's named. The interpolated bands were cut into sheets at a row of energies, for a thermal mean at 295 K, and Chambers's formula was summed over the electrons' semiclassical orbits on them, without magnetic breakdown. Except in any section on phonons, the scattering isn't calculated. Every state is assumed to have either the same mean free path λ or the same relaxation time, whose size then cancels from the weak-field Hall coefficient. In PBEsol and HSE06 the sheets are the program's coarser ones, since the run with the usual ones failed. The Hall tensors for assumed scattering in PBEsol and HSE06, at 295 K, and any bands' parts of them, come instead from further runs, in which our own code summed the weak-field limit of Chambers's formula over the sheets' triangles, with no orbits. Those sheets were cut at the usual accuracy, though in PBEsol and HSE06 without the program's optional refinement.", "definitions": "The Hall tensor R is that of E = (R B) × J, and is negative for electrons. Its mean is a third of its trace. The Hall density is 1/|eR|, from that mean, and counts the carriers only for a single round pocket. ρλ is the resistivity times an equal path, and its mean is that of the mean conductivity. The Hall mobility is the size of the mean R over the mean resistivity, so in an anisotropic metal it mixes directions. It's left out where the anisotropy is extreme, or puts it above the mobility for every choice of axes. The ballistic conductance is per area of the named plane. x lies along a, y in the plane of a and b, and z at right angles to both.", "tests": "Our tests, as shares of a Hall tensor's largest component (or of 0.5e-10 m³/C, if that is more), for assumed scattering: in the main method, finer meshes and sheets moved about 4,000 metals' tensors at 0 K by a median 0.3%, about one in 100 by over 10%, and the worst by 56%. Our own sum over the triangles stands in for the orbits where the usual sheets failed, where ρλ differs over tenfold between directions, or where the tensors at 0 and 295 K lie very far apart. In PBEsol, VASP with BoltzTraP2 repeated 131 cells of up to 8 atoms within a median 2.5% for equal paths and 5% for equal times, though a tenth were over about 20% off, and the worst 73%. The finer settings moved the mean transverse magnetoresistance at 100 T nm by a median 0.3% of itself and up to 20%, where it's over 0.001%. HSE06's k-mesh is twice as coarse as the others', and neither it nor the phonons' meshes were tested.", "lab_check": "Our Hall coefficients missed their lab check, which was fixed beforehand for equal paths. In 15 nonmagnetic compounds at room temperature, two of them silicides and none an aluminide, the main method's differed from the measured ones by a median 59%, with one sign wrong, and 5 of 14 elements' signs were wrong too. For equal times the compounds' differed by 57%, with no sign wrong. With the phonons' own scattering they differed by 39%, with no sign wrong, in the 14 that gave a value. Most of the measurements are of films or were read off figures, and three doubtful ones were left out. Other studies of three of our worst misses, which we looked for only afterwards, differ from those used by up to tenfold and lie nearer to ours, so these figures may overstate our errors up to twofold.", "series": ["The Ni–Si system: Hall coefficients", "Crystals in P6_3/mmc with 2+2 Ni and 2 X in the primitive cell: Hall coefficients"], "doubts": ["Some of these results are doubtful; see the notes after them."], "with_the_phonons'_scattering": {"method": "The linearised Boltzmann equation was solved at 295 K, at each functional's own 0 K lattice and without spin–orbit coupling, with harmonic phonons and their couplings from density-functional perturbation theory. It leaves out thermal expansion, anharmonicity, defects and all other scattering. The mean free path is ρλ over the resistivity, averaged over three axes.", "no_result": {"r²SCAN": "Its harmonic phonons have imaginary modes, of up to 8.7i meV, beside which the scattering has no converged value."}}, "Hall_coefficient_at_295_K_for_assumed_scattering_1e-10_m3_C": {"r²SCAN": {"equal_mean_free_paths": {"field along a": 0.51, "field along c": 1.06, "mean": 0.695}, "equal_relaxation_times": {"field along a": 0.349, "field along c": 1.87, "mean": 0.857}}, "PBEsol": {"equal_mean_free_paths": {"field along a": 0.489, "field along c": 0.928, "mean": 0.635}, "equal_relaxation_times": {"field along a": 0.326, "field along c": 1.78, "mean": 0.811}}, "LAK": {"equal_mean_free_paths": {"field along a": 0.51, "field along c": 1.23, "mean": 0.751}, "equal_relaxation_times": {"field along a": 0.378, "field along c": 2.03, "mean": 0.928}}, "HSE06": {"equal_mean_free_paths": {"field along a": 0.637, "field along c": 1.32, "mean": 0.865}, "equal_relaxation_times": {"field along a": 0.454, "field along c": 1.85, "mean": 0.919}}}, "its_mean_for_equal_paths": {"sign": "All 4 methods with a value have it positive, though they share that assumption.", "range_across_methods_1e-10_m3_C": 0.23, "as_percent_of_their_mean_size": 31.0}, "from_that_mean": {"r²SCAN": {"sign": "as of holes", "Hall_density_1e22_per_cm3": 8.98, "Hall_density_per_atom": 0.956, "Hall_mobility_for_each_nm_of_path_cm2_V_s": 0.857}, "PBEsol": {"sign": "as of holes", "Hall_density_1e22_per_cm3": 9.82, "Hall_density_per_atom": 1.05, "Hall_mobility_for_each_nm_of_path_cm2_V_s": 0.789}, "LAK": {"sign": "as of holes", "Hall_density_1e22_per_cm3": 8.31, "Hall_density_per_atom": 0.885, "Hall_mobility_for_each_nm_of_path_cm2_V_s": 0.913}, "HSE06": {"sign": "as of holes", "Hall_density_1e22_per_cm3": 7.22, "Hall_density_per_atom": 0.768, "Hall_mobility_for_each_nm_of_path_cm2_V_s": 1.06}}, "by_band_in_r²SCAN_for_equal_paths": {"about": "The bands near the Fermi level, upwards in energy, but for those with next to no part. Two that a screw axis sticks together on a face of the zone count as one.", "bands": [{"percent_of_the_conductivity": 46.7, "part_of_the_mean_Hall_coefficient_1e-10_m3_C": 0.614}, {"percent_of_the_conductivity": 53.3, "part_of_the_mean_Hall_coefficient_1e-10_m3_C": 0.082}]}, "magnetoresistance": {"about": "The rise of the resistivity in a field, in % and to no finer than 0.001, for equal paths. It depends only on the field times the path. A mean is over fields and currents along x, y and z. These values have no lab check.", "transverse_mean": {"r²SCAN": {"100 T nm": 0.73, "1000 T nm": 19.0}, "PBEsol": {"100 T nm": 0.7, "1000 T nm": 19.0}, "LAK": {"100 T nm": 0.72, "1000 T nm": 19.0}, "HSE06": {"100 T nm": 0.86, "1000 T nm": 18.0}}, "longitudinal_mean": {"r²SCAN": {"100 T nm": 0.38, "1000 T nm": 9.6}, "PBEsol": {"100 T nm": 0.39, "1000 T nm": 10.0}, "LAK": {"100 T nm": 0.33, "1000 T nm": 8.5}, "HSE06": {"100 T nm": 0.39, "1000 T nm": 8.1}}, "in_r²SCAN_at_100_T_nm": {"field along x": {"current along x": 0.34, "current along y": 0.57, "current along z": 0.92}, "field along y": {"current along x": 0.57, "current along y": 0.34, "current along z": 0.92}, "field along z": {"current along x": 0.71, "current along y": 0.71, "current along z": 0.45}}}, "Fermi_surface": {"r²SCAN": {"rho_lambda_1e-16_ohm_m2": {"along a": 7.53, "along c": 9.57, "mean": 8.11}, "mean_speed_1e5_m_s": 5.28, "ballistic_conductance_1e15_S_m2": {"(0001)": 0.855, "(10-10)": 0.977, "(11-20)": 0.961, "(10-11)": 0.931}}, "PBEsol": {"rho_lambda_1e-16_ohm_m2": {"along a": 7.37, "along c": 9.89, "mean": 8.05}, "mean_speed_1e5_m_s": 5.1, "ballistic_conductance_1e15_S_m2": {"(0001)": 0.843, "(10-10)": 0.993, "(11-20)": 0.978, "(10-11)": 0.937}}, "LAK": {"rho_lambda_1e-16_ohm_m2": {"along a": 7.77, "along c": 9.32, "mean": 8.22}, "mean_speed_1e5_m_s": 5.18, "ballistic_conductance_1e15_S_m2": {"(0001)": 0.86, "(10-10)": 0.954, "(11-20)": 0.936, "(10-11)": 0.919}}, "HSE06": {"rho_lambda_1e-16_ohm_m2": {"along a": 7.89, "along c": 8.63, "mean": 8.12}, "mean_speed_1e5_m_s": 7.39, "ballistic_conductance_1e15_S_m2": {"(0001)": 0.891, "(10-10)": 0.945, "(11-20)": 0.921, "(10-11)": 0.936}}}, "at_0_K": {"Hall_coefficient_1e-10_m3_C": {"r²SCAN": {"equal_mean_free_paths": {"field along a": 0.558, "field along c": 1.24, "mean": 0.786}, "equal_relaxation_times": {"field along a": 0.346, "field along c": 1.89, "mean": 0.861}}}, "largest_change_of_a_component_with_finer_meshes_and_sheets_in_r²SCAN": {"equal_mean_free_paths": {"1e-10_m3_C": 0.001, "percent_of_the_largest_component": 0.1}, "equal_relaxation_times": {"1e-10_m3_C": 0.001, "percent_of_the_largest_component": 0.1}}}, "copper_calculated_likewise": {"Hall_coefficient_at_295_K_1e-10_m3_C": {"with_the_phonons'_scattering": {"r²SCAN": -0.399, "PBEsol": -0.389, "RPBE": -0.477}, "equal_mean_free_paths": {"r²SCAN": -0.357, "PBEsol": -0.358, "LAK": -0.35, "HSE06": -0.375}, "equal_relaxation_times": {"r²SCAN": -0.452, "PBEsol": -0.453, "LAK": -0.444, "HSE06": -0.472}}, "transverse_magnetoresistance_at_100_T_nm_percent": {"r²SCAN": 0.027, "PBEsol": 0.027, "LAK": 0.027, "HSE06": 0.028}}, "structure_in_r²SCAN": {"conventional_cell": {"lengths_A": [3.8693, 3.8693, 4.927], "angles_deg": [90.0, 90.0, 120.0]}, "primitive_vectors_A": [[3.8693, 0.0, 0.0], [-1.9346, 3.3509, 0.0], [0.0, 0.0, 4.927]], "fractional_sites": [["Ni", 0.0, 0.0, 0.0], ["Ni", 0.0, 0.0, 0.5], ["Ni", 0.3333, 0.6667, 0.25], ["Ni", 0.6667, 0.3333, 0.75], ["Si", 0.3333, 0.6667, 0.75], ["Si", 0.6667, 0.3333, 0.25]]}, "notes_on_the_results": {"doubts": ["In HSE06 the program warned of a possible lower state, with a gap or unpaired spins, though true metals can get that warning too. None was searched for.", "Its lattice has imaginary harmonic phonons at 295 K in r²SCAN, of up to 8.7i meV. Whether the real crystal keeps this structure wasn't calculated."]}, "run_times": ["r²SCAN relaxation of the crystal, with a search for lower electronic states, in our DFT code (6 atoms): 65 s on 32 vCPUs (Intel Xeon).", "r²SCAN Fermi sheets at 295 K, with their orbits in a magnetic field, in our DFT code (6 atoms): 247 s on 16 vCPUs (AMD EPYC).", "r²SCAN Fermi sheets at 0 K, with their orbits in a magnetic field, in our DFT code, 2 runs (6 atoms): 28 to 35 s each on 16 vCPUs (AMD EPYC 9R45, Intel Xeon).", "PBEsol Fermi sheets at 295 K, with their orbits in a magnetic field, in our DFT code, in which at least one calculation stopped for want of memory: 30 s on 16 vCPUs (AMD EPYC).", "PBEsol Fermi sheets at 295 K, with their orbits in a magnetic field, in our DFT code (6 atoms): 20 s on 16 vCPUs (AMD EPYC).", "LAK Fermi sheets at 295 K, with their orbits in a magnetic field, in our DFT code (6 atoms): 240 s on 16 vCPUs (Intel Xeon).", "HSE06 Fermi sheets at 295 K, with their orbits in a magnetic field, in our DFT code, in which at least one calculation stopped for want of memory: 33 s on 16 vCPUs (AMD EPYC).", "HSE06 Fermi sheets at 295 K, with their orbits in a magnetic field, in our DFT code (6 atoms): 51 s on 16 vCPUs (Intel Xeon).", "r²SCAN phonons and their Hall coefficient, in our DFT code (6 atoms): 1,848 s on 32 vCPUs (Intel Xeon).", "PBEsol Fermi sheets at 295 K, for the sum over their triangles, in our DFT code (6 atoms): 17 s on 16 vCPUs (AMD EPYC).", "HSE06 Fermi sheets at 295 K, for the sum over their triangles, in our DFT code (6 atoms): 76 s on 16 vCPUs (Intel Xeon)."]}